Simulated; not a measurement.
{"formula": "Mn4AuGaC2", "space_group": "P-6m2", "property": "Bader charges", "method": {"name": "r²SCAN, with Bader's analysis of the density", "program": "our DFT code", "known_error": "In our tests on over 100 crystals, our DFT code's and VASP's mean charges of an element differed by 0.01 e in the median, and by about 0.3 e at most, in perchlorates, where our DFT code's match a calculation with all the electrons."}, "notes": ["Sites are numbered by element in the order of the structure's list, and are given only where an element's atoms differ by 0.05 e or more.", "A Bader charge is not an oxidation state: in a salt it's usually smaller, and in an alloy it also counts how the atoms share the space.", "Our own script averages the atoms' charges, and gives any maximum of the density on a bond between two like atoms of a non-metal or metalloid to those atoms.", "Electrons between the atoms, as in an electride, count as an atom's unless the density has a maximum there.", "The values leave out spin–orbit coupling.", "The remaining notes are on the crystal's structure and ground state.", "r²SCAN can give a metal moments that are too large, or that the real one lacks, and can choose the wrong order."], "structure": {"cell": {"a": 2.92, "c": 12.78}, "sites": [["Mn", "2g", 0, 0, 0.3395], ["Mn", "2h", "1/3", "2/3", 0.1736], ["Au", "1a", 0, 0, 0], ["Ga", "1d", "1/3", "2/3", 0.5], ["C", "2i", "2/3", "1/3", 0.2563]], "relaxed_in": "r²SCAN", "starting_structure": "a calculated one from the Open Quantum Materials Database"}, "values": {"mean_charges_e": {"Mn": 0.93, "Au": -0.64, "Ga": -0.31, "C": -1.39}, "charges_of_unlike_sites_e": {"Mn1": 0.84, "Mn2": 1.03}, "mean_basin_volumes_Å3": {"Mn": 9.7, "Au": 19.8, "Ga": 16.6, "C": 9.7}}, "ground_state": {"method": "r²SCAN", "program": "our DFT code", "energy_above_hull_meV_per_atom": 72, "magnetic_order": "antiferromagnetic"}, "run_times": {"this_property": ["Our DFT code, r²SCAN single point with Bader charges (8 atoms, 1,156 k-points, spin-polarised): 30 s on 16 vCPUs (AMD EPYC)."]}}